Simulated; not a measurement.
{"step": "N2H4* → NH2NH* + H*", "covered_by": "acac*, 3 in the cell, or 1.9 a nm²", "abbreviations": {"acac": "acetylacetonate, C5H7O2"}, "face": "Rh(111)", "about": "Part of a network of reactions for the thermal atomic layer deposition of Rh on itself. The slab was cut from the crystal at rev-vdW-DF2's lattice (a = 3.811 Å), and is 6.6 Å thick, with its lowest 50% of atoms held. In rev-vdW-DF2's tests of this slab with Cl, CO and an adatom, a finer k-mesh than the energies' moved an energy of adsorption by up to 0.01 eV (0.6%), a wider cell (where the site was the same) by 0.04 eV (2.1%), and more held layers by 0.06 eV (3.0%), where the percentages are of those energies' mean size. The clean slab has no moment in rev-vdW-DF2, but r²SCAN+rVV10 has a magnetic state that is 3 meV an atom lower, which isn't used.", "method": "Plane-wave PAW DFT in our DFT code. rev-vdW-DF2 made the structures and vibrations, from starts that learned potentials proposed, and r²SCAN+rVV10, optB88-vdW and RPBE are single points on those structures. optB88-vdW is close kin to rev-vdW-DF2, so their agreement shows little. RPBE has no dispersion, so it binds large fragments too weakly, to the slab and to each other. A star marks what is adsorbed. Energies are electronic, with no zero-point energy unless they say so. PET-MAD ran with D3 dispersion. The slab is Rh100, with its lowest 50 atoms held, in a cell of 1.57 nm² by 25 Å, with a dipole correction. Its k-mesh is 2×2 shifted for structures and 3×3 for energies, which are extrapolated from a Gaussian smearing of 0.2 eV. Each energy had a search for lower electronic states. rev-vdW-DF2's also tested for a magnet, and the other methods have spin only where it found one. In a bond or a structure the slab's atoms are marked (s) and the layer's (l), and z is from the slab's highest atom under the layer alone. Atoms count as bonded within 1.22 times the sum of their covalent radii plus 0.1 Å, and hollows of different stacking aren't told apart. Wavenumbers are with the slab held still, so by the reduced mass the stretch of a bond to one of its atoms is too low, by up to about half where that atom is much the lighter. The layer is held still too, so the stretch of a heavy atom's bond to one of its light atoms can be several times too low. The layer's copies are spectators, and whatever the equation names is added to them. Every structure has that same count, which stay whole on the slab but are arranged anew, and its energy is taken against the layer alone, as its own search arranged it, which needn't be the lowest way. What is added can squeeze the spectators into the rest of a small cell, which can cost more than on a wide face at this coverage. Only a metal atom that is added, bare or in a complex, may bond to spectators, and not if one of its ligands is their like. Any other bond to one counts as another species, and so as another step. Whether such a layer would form, or last at a process's temperature, isn't tested here. Each reactant and product is at its lowest found, in a cell of its own with the whole layer.", "the_layer_alone_in_rev-vdW-DF2": {"copies_by_their_bonds": {"C to 1 Rh (×3); O to 1 Rh; O to 2 Rh": 3}}, "search": "The learned potential PET-MAD began 18 scans and 40 guesses with the bonds half made, tried tops in 80 further arrangements of the spectators, and refined the lowest. DFT tried 3 of its lowest paths, and a lower one may exist. Moves between sites, of the spectators too, are taken to be faster than the step.", "known_errors": ["Against 15 barriers of small molecules on Ru, Rh, Ir and NiAl, derived from measurements (three are those of functionals that match molecular beams, one of them RPBE), the mean absolute error was 0.41 eV (46% of the mean size) in rev-vdW-DF2, 0.50 (55%) in r²SCAN+rVV10, 0.35 (39%) in optB88-vdW and 0.16 (18%) in RPBE. On average rev-vdW-DF2 put the 7 from the gas 0.56 eV (77%) too low, the 5 splittings on the surface 0.29 eV (31%) too low and the 3 recombinations 0.28 eV (22%) too high. In rev-vdW-DF2, 29 differences between them of over 0.2 eV (0.87 on average) were 58% off, and 86% had the right sign. So rev-vdW-DF2 missed our pass mark (0.2 eV and 25%, with differences under 50% off and 85% right in sign). RPBE met it. Trends between faces are barely tested. No measured case had a halogen, a precursor or a large ligand, or was on Mo or a silicide.", "That check is of clean faces. Among spectators only two values were checked, water's binding among O on Ru and CO's barrier to burning among O on Rh (with 0.44 of a layer, against the measured 0.5), and the mean absolute error was 0.18 eV (20% of the mean size) in rev-vdW-DF2, 0.33 (37%) in r²SCAN+rVV10, 0.18 (21%) in optB88-vdW and 0.27 (30%) in RPBE. These are too few for a pass.", "A lower arrangement may exist. A fragment that is no step's reactant has seldom had such a start.", "Of 161 random states and tops on covered faces, a search twice as long from another seed found one lower by over 0.1 eV for 29 (18%), by 1.12 eV at most, and only a higher one for 25. It found one for 1 of the 2 that had none.", "In 14 random cases with no spin in the narrower cells, VASP's r²SCAN+rVV10 gave the saddles' heights over their two ends within 0.008 eV of this program's on average (1.0% of their mean size), and 0.04 eV at worst."], "outcome": "The top is a saddle that was converged on DFT's forces, with a negative curvature along its mode. DFT relaxations from its two sides gave the structures before and after it. Those could stop at 0.05 eV/Å, so either may be a shelf and no true minimum.", "top_above_the_reactants_eV": {"covered": {"rev-vdW-DF2": 1.31, "r²SCAN+rVV10": 1.42, "optB88-vdW": 1.35, "RPBE": 1.19, "range": "0.23 eV, 17% of their mean size (0.11 eV without RPBE)"}, "clean": {"rev-vdW-DF2": 0.83, "r²SCAN+rVV10": 0.88, "optB88-vdW": 0.86, "RPBE": 0.88}}, "top_above_the_free_molecule_eV": {"covered": {"rev-vdW-DF2": -0.76, "r²SCAN+rVV10": -0.9, "optB88-vdW": -0.72, "RPBE": 0.41, "range": "1.31 eV, 188% of their mean size (0.18 eV without RPBE)", "signs": "differ, but only by RPBE's"}, "clean": {"rev-vdW-DF2": -0.73, "r²SCAN+rVV10": -0.88, "optB88-vdW": -0.66, "RPBE": 0.28}}, "top_above_the_products_eV": {"covered": {"rev-vdW-DF2": 1.16, "r²SCAN+rVV10": 1.29, "optB88-vdW": 1.15, "RPBE": 1.1, "range": "0.19 eV, 16% of their mean size (0.14 eV without RPBE)"}, "clean": {"rev-vdW-DF2": 1.24, "r²SCAN+rVV10": 1.38, "optB88-vdW": 1.21, "RPBE": 1.16}}, "reaction_energy_eV": {"covered": {"rev-vdW-DF2": 0.15, "r²SCAN+rVV10": 0.14, "optB88-vdW": 0.2, "RPBE": 0.1, "range": "0.10 eV, 68% of their mean size (0.06 eV without RPBE)", "signs": "agree"}, "clean": {"rev-vdW-DF2": -0.4, "r²SCAN+rVV10": -0.5, "optB88-vdW": -0.35, "RPBE": -0.28}}, "rise_of_the_top_from_the_clean_face_eV": {"rev-vdW-DF2": -0.04, "r²SCAN+rVV10": -0.01, "optB88-vdW": -0.05, "RPBE": 0.14, "range": "0.19 eV, of values near zero (0.04 eV without RPBE)", "signs": "differ, but only by RPBE's"}, "rates": {"about": "By transition-state theory, at kT/h over the highest in free energy of the top and the two sides, with no tunnelling, diffusion or count of equivalent paths. Where two fragments meet, a constant is per site, and is to be multiplied by both coverages. The adsorbate's atoms vibrate harmonically on a rigid slab, with imaginary modes and those under 50 cm⁻¹ raised to that, which understates the entropy of what is loosely bound. They leave out the layer's own vibrations and the entropy of its arrangements.", "°C": [200, 300, 400], "forward": {"rev-vdW-DF2_zero_point_change_to_the_top_eV": -0.29, "rev-vdW-DF2_prefactor_over_the_top_at_300_°C_per_s": "2.5e+13", "log10_rate_constant_per_s": {"rev-vdW-DF2": [2.4, 4.4, 5.8], "r²SCAN+rVV10": [1.2, 3.4, 5.0], "optB88-vdW": [2.0, 4.1, 5.6], "RPBE": [3.6, 5.5, 6.8], "range": [2.4, 2.1, 1.8], "range_without_RPBE": [1.2, 1.0, 0.8]}}, "backward": {"rev-vdW-DF2_zero_point_change_to_the_top_eV": -0.1, "rev-vdW-DF2_prefactor_over_the_top_at_300_°C_per_s": "3.1e+13", "log10_rate_constant_per_s": {"rev-vdW-DF2": [2.1, 4.1, 5.6], "r²SCAN+rVV10": [0.7, 3.1, 4.7], "optB88-vdW": [2.2, 4.3, 5.7], "RPBE": [2.8, 4.7, 6.1], "range": [2.1, 1.6, 1.4], "range_without_RPBE": [1.5, 1.2, 1.0]}}, "from_the_gas": {"about": "Of an ideal gas that is trapped at every collision, and then either leaves or takes this step, on 15 sites a nm². It assumes a free way to where the path begins, which may be a ready hole in the layer, so the real chance may be orders of magnitude lower.", "collisions_per_site_and_s_at_10_Pa": [14000.0, 13000.0, 12000.0], "log10_chance_per_collision_if_the_way_in_is_free": {"rev-vdW-DF2": [0.0, 0.0, 0.0], "r²SCAN+rVV10": [0.0, 0.0, 0.0], "optB88-vdW": [0.0, 0.0, 0.0], "RPBE": [-7.1, -6.5, -6.1], "range": [7.1, 6.5, 6.1], "range_without_RPBE": [0.0, 0.0, 0.0]}}}, "in_rev-vdW-DF2": {"apart": {"N2H4*": "N to 1 Rh (×2)", "H*": "H to 3 Rh", "NH2NH*": "N to 2 Rh; N to 1 Rh"}, "along_the_path": {"before": {"eV_against_the_top_on_the_structures_mesh": -0.95, "parting_N4–H5_Å": 1.03, "bonded": "N to 1 Rh (×2)"}, "top": {"eV_against_the_top_on_the_structures_mesh": 0.0, "parting_N4–H5_Å": 1.53, "bonded": "N to 1 Rh (×2); H to 1 Rh"}, "after": {"eV_against_the_top_on_the_structures_mesh": -0.62, "parting_N4–H5_Å": 2.49, "bonded": "N to 1 Rh (×2); H to 3 Rh"}}, "at_the_top": {"bonds_to_the_slab_Å": {"N1–Rh(s)": [2.12], "N4–Rh(s)": [2.07], "H5–Rh(s)": [1.76]}, "own_bonds_Å": {"N1–H2": 1.03, "N1–H3": 1.04, "N1–N4": 1.44, "N4–H6": 1.03}, "bader_charge_e": 0.03, "bader_charges_e": {"N1": -0.67, "H2": 0.38, "H3": 0.45, "N4": -0.62, "H5": 0.12, "H6": 0.37}, "work_function_eV": {"the_layer_alone": 4.37, "with_it": 4.07}, "wavenumbers_cm-1": "1048i 155 201 287 357 396 465 555 665 887 995 1062 1169 1295 1565 3045 3307 3363", "to_the_nearest_spectators_Å": ["H3–O(l) 1.93", "H2–H(l) 2.35", "H6–O(l) 3.02"], "structure_Å": "N1 0.00 0.00 1.91; H2 -0.26 -0.82 2.47; H3 -0.48 0.86 2.24; N4 1.43 0.18 1.84; H5 1.66 1.51 1.13; H6 1.93 -0.32 2.58; Rh(s) -0.61 -0.19 -0.11; Rh(s) 2.03 -0.19 -0.11; Rh(s) 0.77 2.22 -0.21; O(l) -1.52 2.46 1.95; H(l) -1.81 -2.58 2.56; O(l) 4.88 -0.46 1.92"}}, "notes": ["Some of the clean face's values are from a cell of another width."], "doubts": ["The barrier to getting through the layer from the gas has no estimate here, and may be what limits this step."], "run_times": ["a search for a fragment's layers with the learned potential PET-MAD (226 atoms): 5,466 s on 16 vCPUs (AMD EPYC).", "anneals by molecular dynamics, and relaxations with a learned potential, and not DFT (142 atoms): 129 s on one shared H100.", "relaxations with a learned potential, and not DFT (142 atoms): 2 s on one shared H100.", "rev-vdW-DF2 relaxation of a slab in our DFT code, 4 runs (142 atoms): 173 to 250 s each on 16 vCPUs (AMD EPYC).", "a run of our DFT code that needed more memory (142 atoms): 953 s on 16 vCPUs (AMD EPYC).", "rev-vdW-DF2 single point on a slab in our DFT code, with a search for lower electronic states (142 atoms): 484 s on 32 vCPUs (AMD EPYC).", "a search for a fragment's poses with the learned potential PET-MAD (106 atoms): 312 s on 16 vCPUs (AMD EPYC).", "a search for a step's saddles with the learned potential PET-MAD, 2 runs (106 to 148 atoms): 2,065 to 3,290 s each on 16 vCPUs (Intel Xeon).", "a search for a fragment's poses among spectators with the learned potential PET-MAD (148 atoms): 584 s on 16 vCPUs (AMD EPYC).", "rev-vdW-DF2 search for a saddle and its ends in our DFT code, with the learned potential PET-MAD choosing the steps (148 atoms): 3,769 s on 16 vCPUs (Intel Xeon).", "rev-vdW-DF2 single point on a slab in our DFT code, with a search for lower electronic states, 3 runs (142 to 148 atoms): 87 to 1,546 s each on 16 vCPUs (AMD EPYC).", "r²SCAN+rVV10 single point on a slab in our DFT code, with a search for lower electronic states, 2 runs (142 to 148 atoms): 516 to 621 s each on 16 vCPUs (AMD EPYC, Intel Xeon).", "optB88-vdW single point on a slab in our DFT code, with a search for lower electronic states, 2 runs (142 to 148 atoms): 153 to 181 s each on 16 vCPUs (AMD EPYC).", "RPBE single point on a slab in our DFT code, with a search for lower electronic states, 2 runs (142 to 148 atoms): 143 to 330 s each on 16 vCPUs (AMD EPYC, Intel Xeon).", "rev-vdW-DF2 force constants of an adsorbate by finite differences in our DFT code (148 atoms): 2,251 s on 16 vCPUs (Intel Xeon)."]}